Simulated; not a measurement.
{"formula": "CsNaMoO4·2H2O", "space_group": "P2_12_12_1", "property": "effective masses", "method": {"name": "r²SCAN without spin–orbit coupling or phonons, as the bare bands' conductivity masses, averaged over each edge's carriers at 300 K", "program": "The DFT code and BoltzTraP2 26.3.1"}, "notes": ["A carrier's mass is the harmonic mean over directions.", "The distance to the next band is the least at one k-point, among the states within 0.1 eV of the edge.", "A density-of-states mass gives the effective density of states at 300 K, and can lie under the conductivity mass where a band isn't parabolic.", "Coordinates of k are in the reciprocal axes of the conventional cell.", "The remaining notes are on the crystal's structure and ground state.", "In a wide-gap oxide of Ti, V, Nb, Ta, Mo or W, the gap in r²SCAN is typically 0 to 15% below the measured edge of absorption, by our tests."], "caution": "Some of these results are doubtful; see the notes after them.", "structure": {"cell": {"a": 6.356, "b": 8.594, "c": 13.627}, "sites": [["Cs", "4a", 0.0659, 0.1442, 0.1406], ["Na", "4a", 0.1318, 0.2405, 0.4934], ["Mo", "4a", 0.0604, 0.089, 0.8608], ["O", "4a", 0.0395, 0.2675, 0.9246], ["O", "4a", 0.1001, 0.9396, 0.9478], ["O", "4a", 0.1209, 0.578, 0.9121], ["O", "4a", 0.1303, 0.707, 0.1288], ["O", "4a", 0.1766, 0.5569, 0.7056], ["O", "4a", 0.2262, 0.9004, 0.2782], ["H", "4a", 0.1332, 0.5848, 0.8407], ["H", "4a", 0.0909, 0.4671, 0.9228], ["H", "4a", 0.1709, 0.7801, 0.181], ["H", "4a", 0.1825, 0.6065, 0.1527]], "relaxed_in": "r²SCAN", "starting_structure": "a measured one from the Crystallography Open Database"}, "values": {"electron_mass_mₑ": 11, "electron_masses_by_direction_mₑ": {"along b": 8.3, "along c": 13, "along a": 13}, "electron_density_of_states_mass_mₑ": 9.0, "effective_density_of_conduction_states_at_300_K_per_cm3": 6.7e+20, "conduction_bottom_at": "Γ", "distance_to_the_next_conduction_band_eV": 0.0, "hole_mass_mₑ": 21, "hole_masses_by_direction_mₑ": {"along b": 15, "along a": 26, "along c": 27}, "hole_density_of_states_mass_mₑ": 16, "effective_density_of_valence_states_at_300_K_per_cm3": 1.5e+21, "valence_top_at": "near k = (0.33, 0, 0)", "distance_to_the_next_valence_band_eV": 0.0}, "ground_state": {"method": "r²SCAN", "program": "dft", "energy_above_hull_meV_per_atom": 0, "magnetic_order": "none"}, "notes_on_the_results": {"notes": ["The interpolation failed our checks on a uniform k-mesh of 105 points, so these masses are from one of 210, with any finer points near the band edges."], "on_the_method": {"known_error": "We have no test on bands as narrow as its electrons' and holes', whose masses depend strongly on the functional, and whose real carriers often hop as small polarons."}}, "run_times": {"this_property": ["r²SCAN single point with band energies, 9 runs (52 atoms, 18 k-points): from 30 s (bands at 24 k-points) to 5.1 min (bands at 320 k-points) on 16 vCPUs (AMD EPYC), summing to 26 min.", "BoltzTraP2, band interpolation and Boltzmann transport, 2 runs (52 atoms, 26 bands): 4 s (88 irreducible k-points) and 9 s (482 irreducible k-points) on 4 vCPUs (AMD EPYC).", "Together these used 6.9 vCPU-hours."]}}